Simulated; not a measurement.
{"formula": "La10Se19", "space_group": "P4_2/n", "property": "point defect", "of": {"defect": "Se vacancy", "site": ["Se", "8g", 0.0708, 0.6145, 0.7492]}, "method": {"name": "DD-RSH-CAM supercell at one k-point, with the atoms held where r²SCAN+rVV10 left them after a search in PBEsol, and corrected for its size", "program": "VASP 6.6.1, with our DFT code for the band gap and the permittivities, our DFT code for the step to the valence-band top, and pydefect 0.10.1 for the correction", "known_error": "Seven anion vacancies' levels were 0.2 eV from measured ones on average. Any check of this hybrid's levels against measurement, here or in the notes, used r²SCAN's step from the supercell's highest filled level to the valence-band top. None was repeated with the hybrid's own step, which is used here. That step is calculated in our DFT code, and is taken to be the same in VASP."}, "caution": "Some of these results are doubtful; see the notes after them.", "structure": {"origin_choice": 2, "cell": {"a": 9.462, "c": 17.107}, "sites": [["La", "4e", 0.75, 0.25, 0.1153], ["La", "8g", 0.043, 0.1528, 0.3795], ["La", "8g", 0.0543, 0.1482, 0.8964], ["Se", "2a", 0.25, 0.25, 0.25], ["Se", "4e", 0.75, 0.25, 0.4341], ["Se", "8g", 0.028, 0.6786, 0.2504], ["Se", "8g", 0.0486, 0.1522, 0.0736], ["Se", "8g", 0.0525, 0.1488, 0.5631], ["Se", "8g", 0.0708, 0.6145, 0.7492]], "relaxed_in": "r²SCAN+rVV10", "starting_structure": "a calculated one from the Materials Project"}, "values": {"host_band_gap_eV": 1.01, "stable_charges": [2, 0], "further_charges_may_be_stable": true, "transition_levels": [{"charges": "+2/0", "above_valence_band_eV": null, "below_conduction_band_eV": null}]}, "ground_state": {"method": "r²SCAN+rVV10", "program": "our DFT code", "energy_above_hull_meV_per_atom": 0, "magnetic_order": "none"}, "notes_on_the_results": {"notes": ["Charges from +2 to −2 were calculated, in a supercell of 58 atoms whose images lie 9.5 Å apart. There, at one mean-value k-point, away from Γ, VASP relaxed 14 defect structures with PBEsol, and then, with r²SCAN+rVV10, the best at each charge that the defect held. A relaxation stops, often at its first step in the second functional, once it is predicted to gain under 4 meV more in the first or 8 meV in the second, and that gain is counted. One that runs out of steps may have up to 50 meV left. The size correction (after Kumagai and Oba) uses a static permittivity of 16 to 29 by axis. Of three sites it is on the one that is lowest at a charge of 0, by 0.62 and 2.42 eV in PBEsol. Its other charges were started only there, and on another site its levels may differ. Of the six sites that Se has, only three were calculated.", "VASP then ran DD-RSH-CAM on five of the defect's structures and on the perfect cell, with the atoms held. Those are the states that were stable in r²SCAN or might become so, and the hybrid hasn't tested any other charge. The valence-band top is the perfect cell's highest level, moved by DD-RSH-CAM's own step from its k-point to the true top, and the gap of 1.0 eV is DD-RSH-CAM's by our DFT code. The step from the perfect cell's highest filled level to the valence-band top is 0.23 eV, by two DD-RSH-CAM runs in our DFT code on r²SCAN+rVV10's structures: the perfect supercell at its one k-point, and the crystal's own cell on a k-mesh. Having only one k-point shifts that level, usually downwards through the exact exchange, and counting the step from it cancels that error. DD-RSH-CAM's share of exact exchange falls from 100% at short range to 10% at long range, which is the inverse of the crystal's electronic permittivity, and is half way between at 0.4 Å.", "As the Fermi level rises through the gap, the defect's charge seems to go from +2 to 0. It isn't known whether the defect can turn negative.", "At a charge of 0, its 2 nearest Se (at first 2.51 to 2.93 Å away) move by up to 0.4 Å inwards, and its nearest La (at first 3.05 Å away) moves about 0.05 Å inwards. At a charge of +2, its 2 nearest Se (at first 2.51 to 2.93 Å away) move by up to 0.5 Å outwards and 0.1 Å inwards, and its nearest La (at first 3.05 Å away) moves about 0.05 Å inwards, and two Se have formed a bond of 2.52 Å.", "Much of the conduction-band bottom lies on La, whose 4f levels r²SCAN+rVV10 misplaces, so the defect's levels are less sure than usual.", "The study in r²SCAN has these doubts, which the hybrid hasn't tested. A separate search, for the crystal's doping limits, found this defect lower, with a formation energy at the valence-band top of −0.42 eV at a charge of +2, though perhaps on another site. So a stable charge or a level may be missing or wrong here.", "At some charges this defect may have a lower structure than the one that is described here, on this site or another. So the values that this is likeliest to change aren't given, and the others are for the structures that were found.", "The remaining notes are on the crystal's structure and ground state.", "At its size, the gap in r²SCAN+rVV10 is typically 20 to 40% too narrow, by our tests, and can be under half the real one."]}, "run_times": {"this_property": ["Our DFT code, r²SCAN DFPT permittivity and Born charges with their ground state (58 atoms, 18 k-points, further k-points of its own for the field's response): 5.7 min on 16 vCPUs (AMD EPYC).", "Our DFT code, RPA@r²SCAN dielectric matrix at one q-point with its ground state (58 atoms, 1 k-point, 6,389 empty bands, 100 eV screening cutoff): 19 min on 16 vCPUs (AMD EPYC).", "Our DFT code, DD-RSH-CAM single point (58 atoms, 4 k-points): 12 min on 32 vCPUs (AMD EPYC).", "Our DFT code, DD-RSH-CAM's screened stand-in single point with band energies (58 atoms, 4 k-points, bands at 2 k-points): 42 min on 32 vCPUs (AMD EPYC).", "Our DFT code, r²SCAN single point, 2 runs (58 atoms): 16 s (8 k-points) and 30 s (36 k-points) on 16 vCPUs (AMD EPYC).", "Our DFT code, r²SCAN single point with band energies, 6 runs (58 atoms, 18 k-points): from 30 s (bands at 4 k-points) to 71 s (bands at 25 k-points) on 16 vCPUs, summing to 5.2 min.", "Our DFT code, HSE06 single point with band energies (58 atoms, 4 k-points, bands at 2 k-points): 34 min on 32 vCPUs (AMD EPYC).", "Our DFT code, r²SCAN DFPT Γ-point phonons, permittivity and Born charges with their ground state (58 atoms, 18 k-points, further k-points of its own for the field's response): 15 min on 16 vCPUs (AMD EPYC).", "pydefect, finite-size charge corrections, 18 runs: 2 to 3 s each on 4 vCPUs (AMD EPYC), summing to 40 s.", "Our DFT code, DD-RSH-CAM single point of the perfect supercell for the step to the valence-band top (58 atoms, 1 k-point): 44 s on 16 vCPUs (Intel Xeon).", "Our DFT code, DD-RSH-CAM single point with band edges for the step to the valence-band top (58 atoms, 18 k-points): 5.0 min on 16 vCPUs (Intel Xeon).", "Its runs, timed or not, include those on the perfect crystal, and the semilocal search for the defect's structures."]}}